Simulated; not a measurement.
{"formula": "ZnInGa4", "space_group": "C2/m", "property": "orbital make-up of the electronic states", "method": {"name": "r²SCAN, with Löwdin's projections of the states", "program": "our DFT code", "known_error": "In our tests on 61 crystals, our DFT code and VASP agreed within 0.05 eV on a centre and 1 point on a share nine times in ten, but another choice of orbitals often changes a share by 10 to 60% of itself, and typically moves a centre by 0.1 eV, or by 0.3 for an early metal's d and 0.7 for a metal's p."}, "notes": ["Our DFT code projects the states on free atoms' orbitals, made orthogonal by Löwdin's method, and our own script averages over energy, so counts and shares are approximate.", "A shell's centre is the mean energy of the middle 80% of its filled states, over all its element's atoms, and its marks are the means around their 10% and 90% points. Its count includes its share of the bonds, so a formally empty shell has one too.", "In our tests against measurement (in arXiv:1505.05245 and arXiv:2007.11150), r²SCAN put the d states of Zn and Cd 1.6 to 3.2 eV too high.", "Energies are from the Fermi level, and states are counted down to −17 eV. A shell may have gaps between its marks, so its centre is a mean and needn't be a level. Weight in a distant band can pull a mark far out, and the centre too.", "Densities of states are of both spins, and are converged to about 5%, except beside narrow peaks and in dips. Those at the Fermi level are averaged over about 0.1 eV, so beside a steep edge they take in its tail.", "The rest of the states lies in shells that aren't named, such as most elements' outer s, or in no orbital, as between the atoms. Most metals' empty p shells aren't projected on, so their neighbours' counts and shares take in part of that weight.", "These states are calculated without spin–orbit coupling, which would split In 5p."], "caution": "The crystal's structure or ground state is in some doubt; see the notes after the results.", "values": {"filled_shells": {"Zn 3d": {"electrons_per_atom": 9.9, "centre_eV": -7.83, "lower_mark_eV": -8.2, "upper_mark_eV": -7.4}, "In 5s": {"electrons_per_atom": 1.2, "centre_eV": -4.6, "lower_mark_eV": -8.9, "upper_mark_eV": -1.0}, "In 5p": {"electrons_per_atom": 1.6, "centre_eV": -4.07, "lower_mark_eV": -9.2, "upper_mark_eV": -0.7}, "Ga 4s": {"electrons_per_atom": 1.2, "centre_eV": -5.85, "lower_mark_eV": -10.0, "upper_mark_eV": -1.4}, "Ga 4p": {"electrons_per_atom": 2.1, "centre_eV": -3.97, "lower_mark_eV": -8.8, "upper_mark_eV": -0.7}}, "states_at_the_fermi_level_per_eV_per_atom": 0.36, "mean_states_per_eV_per_atom_in_ranges_from_the_fermi_level": {"−1.5 to 0 eV": 0.36, "−0.3 to 0 eV": 0.36, "0 to 0.3 eV": 0.38, "0 to 1.5 eV": 0.36}, "shares_at_the_fermi_level_percent": {"Ga 4p": 57, "Ga 4s": 17, "In 5p": 12, "In 5s": 6, "Zn 3d": 1, "the rest": 8}, "states_at_the_fermi_level_per_eV_per_atom_of_its_element": {"Zn 3d": 0.012, "In 5s": 0.12, "In 5p": 0.25, "Ga 4s": 0.092, "Ga 4p": 0.31}}, "structure": {"cell": {"a": 16.115, "b": 5.927, "c": 6.269, "beta": 129.1}, "sites": [["Zn", "4i", 0.0606, 0, 0.76], ["In", "4i", 0.3378, 0, 1.015], ["Ga", "4g", 0, 0.279, 0], ["Ga", "4i", 0.1909, 0, 0.2886], ["Ga", "8j", 0.1385, 0.2469, 0.554]], "relaxed_in": "r²SCAN", "starting_structure": "a calculated one from the Alexandria database"}, "ground_state": {"method": "r²SCAN", "program": "our DFT code", "energy_above_hull_meV_per_atom": 95, "magnetic_order": "none"}, "notes_on_the_results": {"notes": ["Within 1.5 eV of the Fermi level the density of states, per eV and atom and averaged over about 0.1 eV, is highest (0.39) at +0.30 eV. Within 1.5 eV of the Fermi level it is lowest (0.33) at +0.95 eV.", "The remaining notes are on the crystal's structure and ground state.", "The crystal's relaxation moved far from the starting structure."]}, "run_times": {"this_property": ["Our DFT code, r²SCAN single point with density of states (12 atoms, 294 k-points, 1,584-point k-mesh for the density of states): 89 s on 16 vCPUs (Intel Xeon)."]}}